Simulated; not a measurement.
{"formula": "Pd2HfIn", "space_group": "Fm-3m", "property": "relaxed structure and ground state", "method": {"name": "AM05", "program": "VASP 6.6.1", "in_general": "The crystal is relaxed with density functional theory in VASP, a plane-wave PAW code, using AM05, a GGA functional, with spin. DFT starts from a learned potential's guess (PET-MAD or PET-OMat) where that lies near the starting structure, and from the starting structure too where the guess goes far. A few collinear magnetic orders are tried wherever a moment survives, and the relaxation keeps the starting symmetry unless such an order lowers it. All this is at 0 K, for perfectly ordered crystals, without zero-point energy, spin–orbit coupling, a Hubbard U or long-range dispersion forces. VASP gives the energies, forces and stresses, and our own optimiser moves the atoms and the cell, with the stress corrected for the finite cutoff."}, "structure": {"cell": {"a": 6.495}, "sites": [["Pd", "8c", 0.25, 0.25, 0.25], ["Hf", "4a", 0, 0, 0], ["In", "4b", 0.5, 0.5, 0.5]], "relaxed_in": "AM05", "starting_structure": "a calculated one from the Materials Cloud three-dimensional crystals database, as copied in the data set Massive Atomic Diversity", "before_relaxation": {"space_group": "Fm-3m", "cell": {"a": 6.502}, "sites": [["Pd", "8c", 0.25, 0.25, 0.25], ["Hf", "4a", 0, 0, 0], ["In", "4b", 0.5, 0.5, 0.5]]}}, "values": {"volume_Å3_per_atom": 17.13, "density_g_per_cm3": 12.27, "formation_energy_eV_per_atom": -0.721, "band_gap_eV": 0.0, "magnetic_order": "none"}, "notes_on_the_results": {"notes": ["Relaxed Pd₂HfIn: space group Fm-3m, 4 atoms in the primitive cell, 17.13 Å³ per atom, 12.27 g/cm³", "Neighbours: Pd has 4 Hf at 2.81 Å, 4 In at 2.81 Å and 6 Pd at 3.25 Å. Hf has 8 Pd at 2.81 Å and 6 In at 3.25 Å. In has 8 Pd at 2.81 Å and 6 Hf at 3.25 Å.", "Formation energy: −0.721 eV per atom, from fcc Pd (space group Fm-3m), hcp Hf (space group P6_3/mmc) and tetragonal In (space group I4/mmm).", "Magnetism: no moments. No lower state came from starting with parallel spins.", "Band gap (AM05): none, so it is a metal. The density of states at the Fermi level, averaged over about 0.1 eV, is 0.57 per eV per atom."]}, "run_times": {"this_calculation": ["VASP, AM05 single point, 3 runs (4 atoms, light settings): from 13 s (7×7×7 k-mesh) to 28 s (4×4×4 k-mesh, spin-polarised) on 16 vCPUs, summing to 60 s.", "The learned potential PET-OMat, finite-difference Hessian to precondition DFT's relaxation, 2 runs (4 atoms): 8 to 9 s each on 4 vCPUs (AMD EPYC).", "VASP, AM05 relaxation, 2 runs (4 atoms, 3 steps): 61 s (12×12×12 k-mesh) and 80 s (7×7×7 k-mesh) on 16 vCPUs.", "VASP, AM05 single point with band energies (4 atoms, 9×9×9 k-mesh, bands at 72 k-points): 32 s on 16 vCPUs (Intel Xeon).", "Together these used 63 vCPU-minutes."]}}